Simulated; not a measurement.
{"formula": "Sr2CuTeS5", "space_group": "Cmc2_1", "property": "relaxed structure and formation energy", "method": {"name": "r²SCAN", "program": "dft", "known_error": "On compounds other than oxides and halides in our tests, it missed measured formation enthalpies by 0.06 eV per atom and volumes by 1.6% on average. Its competing phases and elements may have used any of our builds. Put on one zero, their energies agreed within 0.13 meV per atom in nine of ten, but about one magnetic run in fifty ended in another state."}, "notes": ["The values with spin–orbit coupling rest on a further run, with no atom moved and the spins started along c. All the others leave it out.", "The hull is built from a list of measured and predicted phases of these elements, in the same method. Most of those were relaxed by a learned potential and then loosely by DFT, which in a few left the potential's cell as it was.", "In our tests the cohesive energies of 22 transition metals missed by 0.4 eV per atom on average, and a compound carries its elements' errors in proportion.", "A label such as Sr1 counts that element's sites, in the structure's order.", "Our list of phases has no other structure of this formula, so none was compared.", "Its gap is called direct or indirect in the zone of the magnetic cell, which is twice as large as the crystal's primitive cell and folds its bands.", "r²SCAN can choose the wrong magnetic order, or give one to a crystal that really has none."], "caution": "Some of these results are doubtful; see the notes after them.", "values": {"formation_energy_eV_per_atom": -1.102, "energy_above_hull_meV_per_atom": 69, "cohesive_energy_eV_per_atom": 3.83, "band_gap_eV": 0.09, "gap_is_direct": true, "least_direct_gap_eV": 0.09, "density_g_per_cm3": 4.16, "volume_Å3_per_atom": 23.37, "magnetic_order": "antiferromagnetic", "kind_of_order_is_decided_in_this_method": true, "net_moment_μB_per_formula_unit": 0.0, "formation_energy_with_spin_orbit_eV_per_atom": -1.098, "band_gap_with_spin_orbit_eV": 0.09, "dimensions_of_bonding": 3, "is_polar": true, "nearest_neighbours_Å": {"Cu–S": 2.17, "Te–S": 2.45, "Sr–S": 2.94}, "neighbours": {"Sr1": "8 S at 2.97 to 3.26 Å", "Sr2": "9 S (7 at 2.94 to 3.17 and 2 at 3.61 to 3.85 Å) and 2 Cu at 3.65 Å", "Cu": "4 S (2 at 2.17, 1 at 2.22 and 1 at 3.19 Å) [CuS₃ trigonal plane; 1 more S at 3.35 Å]", "Te": "5 S (1 at 2.45 and 4 at 2.71 Å) [TeS₅ square pyramid]", "S1": "2 Cu at 2.17 Å (136° apart) and 3 Sr (1 at 3.26, 1 at 3.61 and 1 at 3.85 Å)", "S2 and S3": "2 Te at 2.71 Å (96° apart) and 3 Sr at 3.09 to 3.26 Å", "S4": "1 Te at 2.45 Å, 4 Sr at 3.09 Å and 1 Cu at 3.19 Å", "S5": "1 Cu at 2.22 Å and 4 Sr (2 at 2.94 and 2 at 2.97 Å)"}, "shortest_distances_of_other_pairs_Å": {"Sr–Te": 3.98}, "lowest_mixture_of_other_formulas": [{"formula": "SrTeS3", "space_group": "P2_12_12_1", "share_of_atoms": 0.556, "formation_energy_eV_per_atom": -1.006, "structure_is_by_analogy": true}, {"formula": "SrS", "space_group": "Fm-3m", "share_of_atoms": 0.222, "formation_energy_eV_per_atom": -2.464, "structure_is_from": "the Materials Project"}, {"formula": "CuS", "space_group": "R-3m", "share_of_atoms": 0.222, "formation_energy_eV_per_atom": -0.293, "structure_is_from": "our own calculations"}], "energy_above_that_mixture_meV_per_atom": 69}, "structure": {"cell": {"a": 4.016, "b": 17.519, "c": 11.959}, "sites": [["Sr", "4a", 0, 0.1122, 0], ["Sr", "4a", 0, 0.1197, 0.3777], ["Cu", "4a", 0, 0.4734, 0.2407], ["Te", "4a", 0, 0.2081, 0.684], ["S", "4a", 0, 0.0317, 0.673], ["S", "4a", 0, 0.2882, 0.0321], ["S", "4a", 0, 0.2936, 0.3362], ["S", "4a", 0, 0.3482, 0.6875], ["S", "4a", 0, 0.4994, 0.9218]], "relaxed_in": "r²SCAN", "before_relaxation": {"source": "a calculated one from the Alexandria database", "space_group": "Cmc2_1", "cell": {"a": 3.964, "b": 17.63, "c": 12.137}, "sites": [["Sr", "4a", 0, 0.1119, 0], ["Sr", "4a", 0, 0.122, 0.3742], ["Cu", "4a", 0, 0.4725, 0.2414], ["Te", "4a", 0, 0.2072, 0.68], ["S", "4a", 0, 0.0364, 0.6618], ["S", "4a", 0, 0.2865, 0.0281], ["S", "4a", 0, 0.2949, 0.3323], ["S", "4a", 0, 0.3494, 0.6855], ["S", "4a", 0, 0.4987, 0.9187]]}}, "notes_on_the_results": {"notes": ["DFT reaches this structure both by itself and after a learned potential has taken the relaxation's first steps. No distortion of lower symmetry was looked for, except any that an order of spins or orbitals brings, so the crystal may be unstable against one.", "Through its 8 S, Sr1 shares faces with 4 Sr, edges with 2 Sr, 2 Cu and 3 Te, and corners with 4 Sr, 2 Cu and 2 Te. Through its 9 S, Sr2 shares faces with 4 Sr and 2 Cu, edges with 2 Sr and 3 Te, and corners with 6 Sr, 2 Cu and 2 Te. Through its 4 S, Cu shares faces with 2 Sr, edges with 2 Sr, and corners with 4 Sr, 2 Cu (Cu–S–Cu 136°) and 1 Te. Through its 5 S, Te shares edges with 6 Sr and 2 Te, and corners with 4 Sr and 1 Cu.", "The formation energy is relative to fcc Sr (ferromagnetic in r²SCAN, unlike the real metal; the moments lower that metal by about 8 meV per Sr atom), fcc Cu, trigonal Te and orthorhombic S₈.", "The CuS in the mixture lies 8 meV per atom below a measured form, which is in space group P6_3/mmc (COD 9009723).", "Only some starts reach its moments, and DFT often gives such a metal moments that the real one lacks, so this one's may not be real.", "Spin–orbit coupling changes the gap by at most a third, and on average narrows the direct gaps by under a third of the least one, so the bands are taken not to be inverted by it. Its band edges weren't searched for again with spin–orbit coupling, so its gap with that may be too wide.", "In r²SCAN, a gap as narrow as this crystal's is often half the real one, or less."]}, "run_times": {"relaxation_and_ground_state": ["The learned potential PET-MAD, first guess at the structure, which DFT may not use (18 atoms): 14 s on 4 vCPUs (AMD EPYC).", "r²SCAN single point, 3 runs (18 atoms): from 27 s (80 k-points, light settings) to 43 s (24 k-points, spin-polarised) on 4 vCPUs (AMD EPYC), summing to 1.7 min.", "r²SCAN single point, 13 runs: from 16 s (18 atoms, 80 k-points, spin-polarised, light settings) to 96 s (36 atoms, 120 k-points, spin-polarised) on 16 vCPUs (AMD EPYC), summing to 7.5 min.", "r²SCAN relaxation, 3 runs: from 11 s (18 atoms, 40 k-points, 5 steps) to 1.7 min (36 atoms, 48 k-points, spin-polarised, 7 steps) on 16 vCPUs (AMD EPYC), summing to 2.4 min.", "r²SCAN single point with band energies, 3 runs (36 atoms, spin-polarised): from 46 s (32 k-points, bands at 12 k-points) to 4.7 min (120 k-points, bands at 108 k-points) on 16 vCPUs (AMD EPYC), summing to 7.4 min.", "r²SCAN+SOC single point with band energies (36 atoms, 32 k-points, bands at 12 k-points): 2.4 min on 16 vCPUs (AMD EPYC).", "Together these used 5.4 vCPU-hours."]}}